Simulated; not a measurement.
{"formula": "TaAs2", "space_group": "C2/m", "property": "plasma frequency and Fermi velocity", "method": {"name": "r²SCAN", "program": "The DFT code and BoltzTraP2 26.3.1", "known_error": "In our tests on 28 metals, its plasma frequencies missed the measured ones by 13% in the median and were mostly too high, most of all in the magnets Fe and FeSn, at 1.7 and 2.6 times the measured."}, "caution": "Some of these results are doubtful; see the notes after them.", "values": {"plasma_frequency_eV": null, "rms_fermi_velocity_1e5_m_per_s": null, "resistivity_times_mean_free_path_1e-16_ohm_m2": null}, "structure": {"cell": {"a": 9.365, "b": 3.417, "c": 7.799, "beta": 119.77}, "sites": [["Ta", "4i", 0.1574, 0, 0.1962], ["As", "4i", 0.1398, 0, 0.5279], ["As", "4i", 0.4054, 0, 0.1057]], "relaxed_in": "r²SCAN", "starting_structure": "a calculated one from the Materials Project"}, "ground_state": {"method": "r²SCAN", "program": "dft", "energy_above_hull_meV_per_atom": 0, "magnetic_order": "none"}, "notes_on_the_results": {"notes": ["BoltzTraP2 interpolated the bands from 1440 irreducible k-points. The sums over the Fermi surface are at 300 K, without spin–orbit coupling. The plasma frequency is Drude's, unscreened. All electrons are taken to have one mean free path λ, which isn't calculated. Correlations that make electrons heavier are left out. The figures below failed a check, so they are only a guide, and aren't given as values.", "The plasma frequency is 1.15 eV at 6° from the normal to the ab plane, 1.07 along b and 0.89 at 6° from a, with a root mean square of 1.04. The root-mean-square velocity is 3.32 × 10⁵ m/s.", "The resistivity times λ is 151 × 10⁻¹⁶ Ω m² at 12° from the normal to the ab plane, 152 along b and 203 at 12° from a, with a harmonic mean of 165.", "These figures aren't settled: between the two densest k-meshes that were used, the lowest, the middle and the highest plasma frequency differ by 0.00, 0.06 and 0.21 eV, and their root mean square by 9%.", "These figures fail our check of the slopes at some points, where the interpolated ones are about 14% too shallow."]}, "run_times": {"this_property": ["r²SCAN single point with band energies, 5 runs (6 atoms, 432 k-points): from 6 s (bands at 221 k-points) to 17 s (bands at 1,440 k-points) on 16 vCPUs, summing to 51 s.", "BoltzTraP2, band interpolation and Boltzmann transport, 3 runs (6 atoms, 3 bands): from 4 s (221 irreducible k-points) to 12 s (1,440 irreducible k-points) on 4 vCPUs (Intel Xeon), summing to 20 s.", "Together these used 15 vCPU-minutes."]}}